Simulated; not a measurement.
{"material": "amorphous SiO₂/largely crystalline HfO₂ with an oxide layer of 75% Lu and 25% Ga", "family": "dipole layers between amorphous silica and largely crystalline hafnia", "design": {"dopant": "Ga", "codopant": "Lu", "share": 75}, "added_cations_1e14_per_cm2": {"Ga": 1.81, "Lu": 5.44}, "method": "Learned potentials made this structure. NEP89 quenched the two films, and PET-MAD relaxed them, and then, with every mass set to 25 u, melted the middle of the stack at 5000 K, held it at 3200 K for 4.5 ps, cooled it to 1400 K in 9 ps and then to 100 K, and relaxed it. r²SCAN at 500 eV (PAW, Γ point, dipole correction) then relaxed it for up to 12 steps, towards 0.12 eV/Å. Atoms tagged 0 stayed where the potentials put them, and those tagged 2 moved as one body. The undoped stacks' and crystalline oxides' values were calculated beforehand in the DFT code, with the same PAW files. A threshold shift is the vacuum step of a blank, which is the same stack with a layer of HfO₂, less this stack's.", "check_against_measurements": "This method missed its check: for six elements, differences between mean shifts were 0.32 V off, where 0.25 was allowed and predicting no change gives 0.44. That supports a large change's direction, and not its size. The other quantities are unchecked. No measured shift was compared for Ga. No measured shift was compared for Lu.", "limits": "There is no silicon channel, gate metal or fixed charge, and the layer was put at the interface by hand. The potentials have no explicit long-range electrostatics. PET-MAD's energies favour large dipoles more than r²SCAN's do, so it probably exaggerates differences between layers. The slab's free faces can set its gap. The melt's height is fixed by an assumed volume for each oxide, which the added thickness mostly repeats.", "note": "This is one small glass. Its step scatters from glass to glass by 0.6 to 1.2 V, depending on the layer, so only the mean of many is a prediction. A state's shares are as the DFT code divides it among the atoms, and another division would give other shares.", "zero_of_the_shifts": "The blank only adds HfO₂ to HfO₂, which should shift nothing, yet its vacuum step lies 0.26 ± 0.05 V from that of the stack with no layer, for an unknown cause. So the zero of these shifts is unsure by about that much, and those from the blank were mostly more negative than the measured ones. This layer's mean shift is negative from the blank and positive from the stack with no layer, so the calculation doesn't show which way it moves a threshold.", "threshold_shift_of_all_cells_V": {"mean": -0.138, "standard_error": 0.07, "cells": 128, "mean_from_the_stack_with_no_layer": 0.127}, "r2SCAN": {"vacuum_step_hafnia_less_silica_eV": -0.978, "slab_gap_eV": 4.186, "highest_filled_state_shares": {"Si": 0.02, "O": 0.85, "Hf": 0.0, "Lu": 0.13, "Ga": 0.0}, "lowest_empty_state_shares": {"Si": 0.01, "O": 0.51, "Hf": 0.41, "Lu": 0.04, "Ga": 0.02}, "threshold_shift_V": -0.562, "largest_force_left_eV_per_angstrom": 0.081, "dopants": {"Ga": {"effective_coordination_number": 4.42, "oxygen_bond_angstrom": 1.877, "share_of_its_oxygens_on_Si": 0.38, "share_of_its_oxygens_on_Hf": 0.62}, "Lu": {"effective_coordination_number": 5.27, "oxygen_bond_angstrom": 2.205, "share_of_its_oxygens_on_Si": 0.58, "share_of_its_oxygens_on_Hf": 0.42}}, "Si_O_Si_bridges": 40, "oxygens_on_one_Si": 16, "O_O_bonds": 0}, "structure_from_the_learned_potentials": {"cell_angstrom": [10.5, 10.5, 29.0], "elements": "Si O Si O O O O Si Si Si O Si Si O O O O O Si O O O Si Si O O Si O O Si Si O Si O O O O O Si O O Si O O O O O Si Si O O O O Si Si O O O O O O Si Si O O O O Si O Si O O O Hf Hf O Hf Hf O Hf Hf O O O O O O O O O Hf Hf Hf O O O O O O O Hf Hf Hf Hf O O O O Hf O O O Hf O O Hf O O O O O Hf O O O O O Hf O O O O Hf O Hf Hf Hf Hf O O O O O Hf O Lu O O O O O O O Lu Lu Ga O O Lu Lu O Ga Lu O", "tags": "11111001000011011001110101010110000100111000010100101100000111001011101122211121121121111122211112121112121211111212221211212212111211111211122111111111111111111111", "positions_angstrom": [[6.43, 6.713, 9.692], [8.853, 10.167, 12.487], [1.504, 4.091, 10.548], [4.177, 9.974, 11.07], [4.339, 7.606, 12.076], [4.228, 0.771, 5.966], [3.615, 0.023, 8.32], [0.615, 6.783, 9.98], [8.544, 1.323, 6.081], [1.654, 8.799, 6.586], [7.317, 7.693, 6.063], [6.32, 3.353, 6.118], [6.157, 6.776, 16.133], [7.088, 3.02, 10.265], [10.498, 6.438, 8.507], [7.29, 6.114, 10.863], [0.382, 5.29, 10.751], [3.289, 8.769, 6.417], [4.272, 9.977, 6.935], [6.047, 8.291, 10.026], [0.767, 0.134, 12.22], [7.172, 5.379, 16.164], [1.027, 1.058, 5.797], [6.29, 2.09, 9.166], [3.034, 5.487, 7.983], [4.783, 1.877, 9.741], [7.544, 6.204, 6.705], [10.323, 7.678, 11.033], [8.376, 9.32, 7.946], [7.304, 10.424, 13.005], [7.666, 2.658, 11.773], [3.107, 3.1, 7.092], [0.102, 6.146, 6.927], [7.594, 2.522, 5.533], [7.888, 10.376, 5.666], [9.234, 2.126, 11.633], [9.104, 5.886, 6.398], [1.35, 9.315, 8.127], [3.743, 0.984, 10.591], [7.048, 0.637, 9.374], [1.449, 3.113, 11.779], [2.081, 4.222, 7.627], [1.308, 1.248, 7.402], [0.946, 4.78, 6.62], [2.177, 1.953, 5.019], [9.679, 0.146, 9.987], [8.712, 1.345, 7.726], [5.238, 8.731, 11.377], [7.343, 9.203, 6.666], [6.665, 4.953, 6.125], [6.863, 1.392, 12.44], [1.139, 9.95, 5.539], [9.969, 8.491, 15.41], [3.358, 5.957, 9.507], [8.544, 0.18, 8.85], [5.803, 9.532, 7.058], [6.145, 2.661, 7.596], [0.892, 7.412, 6.277], [7.179, 6.339, 8.284], [7.541, 3.927, 12.768], [1.369, 3.644, 8.99], [9.884, 0.62, 11.567], [2.012, 0.276, 8.514], [4.918, 3.121, 5.281], [2.979, 4.823, 10.628], [10.025, 1.533, 5.437], [2.194, 0.931, 9.976], [0.853, 5.42, 14.335], [4.918, 6.13, 9.555], [3.613, 2.255, 5.792], [2.223, 7.105, 9.851], [1.794, 9.397, 14.347], [2.082, 9.681, 22.132], [9.088, 8.009, 23.263], [0.349, 5.573, 21.654], [0.324, 6.375, 19.738], [9.134, 2.606, 21.004], [7.272, 0.298, 18.993], [9.098, 4.583, 22.16], [4.071, 4.864, 18.238], [2.994, 0.179, 13.511], [7.339, 6.764, 23.39], [7.435, 3.71, 20.45], [7.336, 1.207, 20.913], [5.586, 1.617, 22.837], [4.503, 10.088, 14.558], [7.166, 8.905, 19.941], [5.853, 4.057, 18.422], [2.045, 1.633, 19.092], [5.588, 1.487, 19.199], [3.829, 0.282, 22.67], [7.33, 0.281, 22.681], [5.586, 8.018, 23.256], [3.839, 8.994, 19.879], [3.873, 3.742, 20.379], [5.549, 2.244, 15.221], [2.132, 4.368, 18.282], [3.841, 9.204, 23.973], [9.053, 6.616, 17.779], [9.089, 1.613, 22.853], [0.386, 0.452, 18.855], [5.627, 0.385, 16.015], [3.802, 0.414, 18.892], [3.849, 5.576, 21.653], [3.851, 6.382, 19.66], [2.088, 1.617, 22.835], [4.423, 4.262, 13.108], [2.077, 7.11, 21.456], [7.653, 4.886, 18.252], [2.14, 9.74, 18.214], [9.076, 1.376, 19.17], [3.801, 1.207, 20.872], [2.083, 2.656, 20.987], [5.599, 4.59, 22.15], [8.671, 9.34, 18.13], [0.328, 0.279, 22.68], [5.579, 7.11, 21.45], [3.838, 6.762, 23.393], [5.465, 9.7, 17.975], [0.334, 9.199, 23.981], [7.217, 7.994, 16.0], [5.468, 7.919, 19.417], [7.328, 9.202, 23.981], [3.914, 1.145, 16.954], [2.098, 4.587, 22.151], [0.339, 6.758, 23.399], [7.33, 6.304, 19.681], [7.354, 5.574, 21.652], [0.344, 3.666, 20.603], [2.724, 1.929, 14.459], [9.409, 4.054, 18.157], [5.588, 9.682, 22.121], [8.695, 9.84, 16.236], [0.22, 9.028, 19.712], [0.482, 5.342, 17.939], [8.995, 7.797, 19.447], [5.626, 2.643, 20.946], [2.085, 8.013, 23.261], [4.066, 4.335, 16.273], [2.149, 4.517, 14.14], [0.375, 1.161, 20.891], [9.092, 7.106, 21.455], [9.082, 9.677, 22.135], [2.003, 7.986, 19.501], [10.499, 0.156, 16.813], [3.631, 6.236, 13.455], [1.418, 6.83, 13.672], [7.371, 10.41, 14.628], [5.361, 6.748, 17.58], [7.398, 0.777, 16.991], [0.458, 5.679, 15.919], [1.703, 7.218, 17.693], [5.27, 6.404, 14.832], [1.352, 8.952, 16.343], [8.962, 6.582, 15.356], [2.874, 3.199, 12.97], [9.898, 4.993, 13.813], [3.601, 1.625, 12.075], [0.077, 8.557, 13.075], [8.955, 5.796, 12.007], [8.814, 7.326, 13.381], [3.745, 2.622, 15.856], [6.039, 4.13, 14.395], [6.34, 9.307, 12.416]]}, "structure_after_r2SCAN": {"cell_angstrom": [10.5, 10.5, 29.0], "elements": "Si O Si O O O O Si Si Si O Si Si O O O O O Si O O O Si Si O O Si O O Si Si O Si O O O O O Si O O Si O O O O O Si Si O O O O Si Si O O O O O O Si Si O O O O Si O Si O O O Hf Hf O Hf Hf O Hf Hf O O O O O O O O O Hf Hf Hf O O O O O O O Hf Hf Hf Hf O O O O Hf O O O Hf O O Hf O O O O O Hf O O O O O Hf O O O O Hf O Hf Hf Hf Hf O O O O O Hf O Lu O O O O O O O Lu Lu Ga O O Lu Lu O Ga Lu O", "tags": "11111001000011011001110101010110000100111000010100101100000111001011101122211121121121111122211112121112121211111212221211212212111211111211122111111111111111111111", "positions_angstrom": [[6.389, 6.744, 9.658], [8.833, 10.193, 12.395], [1.467, 4.111, 10.53], [4.123, 10.018, 11.107], [4.295, 7.614, 11.968], [4.228, 0.771, 5.966], [3.615, 0.023, 8.32], [0.616, 6.813, 9.959], [8.544, 1.323, 6.081], [1.654, 8.799, 6.586], [7.317, 7.693, 6.063], [6.32, 3.353, 6.118], [6.087, 6.893, 15.968], [7.095, 3.058, 10.197], [10.498, 6.438, 8.507], [7.23, 6.208, 10.868], [0.366, 5.327, 10.737], [3.289, 8.769, 6.417], [4.272, 9.977, 6.935], [5.951, 8.324, 9.917], [0.753, 0.189, 12.204], [7.097, 5.493, 16.023], [1.027, 1.058, 5.797], [6.298, 2.09, 9.144], [3.034, 5.487, 7.983], [4.787, 1.882, 9.697], [7.544, 6.204, 6.705], [10.308, 7.742, 10.955], [8.376, 9.32, 7.946], [7.278, 10.444, 12.88], [7.632, 2.683, 11.71], [3.107, 3.1, 7.092], [0.102, 6.146, 6.927], [7.594, 2.522, 5.533], [7.888, 10.376, 5.666], [9.204, 2.166, 11.604], [9.104, 5.886, 6.398], [1.35, 9.315, 8.127], [3.734, 1.027, 10.553], [7.051, 0.636, 9.376], [1.373, 3.119, 11.742], [2.081, 4.222, 7.627], [1.308, 1.248, 7.402], [0.946, 4.78, 6.62], [2.177, 1.953, 5.019], [9.707, 0.19, 9.954], [8.712, 1.345, 7.726], [5.197, 8.748, 11.305], [7.343, 9.203, 6.666], [6.665, 4.953, 6.125], [6.815, 1.399, 12.309], [1.139, 9.95, 5.539], [9.952, 8.597, 15.269], [3.349, 5.964, 9.504], [8.544, 0.18, 8.85], [5.803, 9.532, 7.058], [6.145, 2.661, 7.596], [0.892, 7.412, 6.277], [7.179, 6.339, 8.284], [7.484, 3.958, 12.686], [1.351, 3.652, 8.978], [9.88, 0.676, 11.531], [2.012, 0.276, 8.514], [4.918, 3.121, 5.281], [2.942, 4.841, 10.628], [10.025, 1.533, 5.437], [2.184, 0.952, 9.961], [0.762, 5.404, 14.236], [4.912, 6.092, 9.535], [3.613, 2.255, 5.792], [2.223, 7.122, 9.828], [1.889, 9.292, 14.191], [2.057, 9.827, 21.95], [9.063, 8.155, 23.08], [0.324, 5.719, 21.472], [0.302, 6.515, 19.565], [9.114, 2.742, 20.821], [7.263, 0.425, 18.828], [9.073, 4.729, 21.977], [4.025, 4.995, 18.056], [3.01, 0.168, 13.363], [7.314, 6.91, 23.208], [7.425, 3.864, 20.251], [7.319, 1.364, 20.735], [5.561, 1.763, 22.654], [4.527, 10.143, 14.413], [7.15, 9.041, 19.776], [5.798, 4.19, 18.292], [2.028, 1.749, 18.924], [5.571, 1.601, 19.028], [3.804, 0.428, 22.487], [7.305, 0.427, 22.499], [5.561, 8.164, 23.074], [3.824, 9.13, 19.733], [3.839, 3.886, 20.206], [5.513, 2.301, 15.086], [2.095, 4.465, 18.104], [3.816, 9.35, 23.79], [9.024, 6.73, 17.625], [9.064, 1.759, 22.67], [0.373, 0.573, 18.679], [5.618, 0.445, 15.879], [3.779, 0.53, 18.741], [3.824, 5.722, 21.47], [3.812, 6.522, 19.488], [2.063, 1.763, 22.652], [4.345, 4.298, 13.049], [2.052, 7.256, 21.273], [7.607, 5.0, 18.108], [2.122, 9.85, 18.061], [9.063, 1.5, 18.996], [3.781, 1.362, 20.7], [2.058, 2.798, 20.81], [5.574, 4.736, 21.967], [8.665, 9.463, 17.946], [0.303, 0.425, 22.497], [5.554, 7.255, 21.268], [3.813, 6.908, 23.211], [5.451, 9.796, 17.818], [0.309, 9.345, 23.799], [7.152, 8.099, 15.853], [5.446, 8.056, 19.235], [7.303, 9.348, 23.799], [3.893, 1.205, 16.81], [2.073, 4.733, 21.969], [0.314, 6.904, 23.217], [7.29, 6.451, 19.503], [7.329, 5.72, 21.47], [0.32, 3.815, 20.413], [2.68, 1.902, 14.362], [9.358, 4.168, 17.968], [5.563, 9.828, 21.938], [8.716, 10.006, 16.071], [0.195, 9.16, 19.545], [0.444, 5.439, 17.799], [8.97, 7.932, 19.268], [5.6, 2.784, 20.754], [2.06, 8.159, 23.079], [4.078, 4.382, 16.119], [2.054, 4.486, 14.113], [0.35, 1.31, 20.712], [9.066, 7.252, 21.272], [9.057, 9.823, 21.953], [1.992, 8.111, 19.332], [10.507, 0.293, 16.632], [3.529, 6.259, 13.335], [1.303, 6.769, 13.473], [7.347, 10.489, 14.497], [5.274, 6.87, 17.404], [7.385, 0.899, 16.832], [0.419, 5.798, 15.798], [1.698, 7.318, 17.534], [5.18, 6.507, 14.691], [1.344, 9.029, 16.194], [8.913, 6.681, 15.26], [2.806, 3.209, 12.921], [9.788, 4.968, 13.784], [3.599, 1.705, 12.01], [0.06, 8.588, 12.977], [8.913, 5.802, 11.953], [8.792, 7.368, 13.278], [3.707, 2.67, 15.712], [5.981, 4.208, 14.318], [6.339, 9.297, 12.309]]}, "run_times": ["melt and quench of 2 cells with the learned potential PET-MAD, 64 runs (164 atoms): 2,304 to 6,166 s each on 4 vCPUs (AMD EPYC, Intel Xeon).", "r²SCAN relaxation, 128 runs (164 atoms): 111 to 1,505 s each on 16 vCPUs (AMD EPYC, Intel Xeon).", "HSE06 single point, 4 runs (164 atoms): 470 to 1,416 s each on 16 vCPUs (AMD EPYC, Intel Xeon)."]}